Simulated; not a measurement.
{"formula": "Rb3Mg2NpSe6", "space_group": "C2/m", "property": "magnetic ground state among collinear orders", "method": {"name": "r²SCAN+rVV10", "program": "dft", "known_error": "On compounds of Ce, Yb and the actinides in our tests, it told rightly whether a magnet has a net moment or is an antiferromagnet in 29 of 41, and gave moments to 30 of 43 that have no magnetic order."}, "notes": ["The moments are spins alone, and a site's is that within a sphere whose radius is about 0.4 of its atom's shortest bond.", "A label such as Se1 counts that element's sites, in the structure's order.", "The values with spin–orbit coupling rest on a further run, with no atom moved and the spins started along c. All the others leave it out. A small change in an actinide's spin doesn't show that the coupling matters little.", "A partly filled 5f shell has several states in r²SCAN, and a calculation can end in one that is up to 0.1 eV per atom above the lowest, with another gap and another ranking of the magnetic orders.", "The moments on neptunium are the spins alone, without the orbital moment, which opposes the spin and is usually as large or larger. The real moments on neptunium, and their order, may be quite different, or they may vanish.", "r²SCAN puts the filled 5f levels of neptunium too high and the empty ones too low, so the real gap may be much wider than r²SCAN's."], "caution": "Some of these results are doubtful; see the notes after them.", "values": {"magnetic_order": "antiferromagnetic", "kind_of_order_is_decided_in_this_method": true, "net_moment_μB_per_formula_unit": 0.0, "site_moments_μB": {"Np": [2.65, -2.65], "Se1": [0.09, -0.09], "Se2": [0.09, -0.09]}, "with_spin_orbit": {"sizes_of_spin_moments_μB": {"Np": 2.43}}, "without_it_on_the_same_k_points": {"sizes_of_spin_moments_μB": {"Np": 2.65}}, "list_of_orders": [{"order": "the ground state's order (spins opposed in 2/3 of the Np–Np pairs at 7.02 Å and all at 8.24 Å)", "energy_meV_per_magnetic_atom": -12.2}, {"order": "spins opposed in 2/3 of the Np–Np pairs at 7.02 Å and none at 8.24 Å", "energy_meV_per_magnetic_atom": -12.1}, {"order": "spins opposed in none of the Np–Np pairs at 7.02 Å and all at 8.24 Å", "energy_meV_per_magnetic_atom": -0.2}, {"order": "parallel spins", "energy_meV_per_magnetic_atom": 0}]}, "structure": {"cell": {"a": 7.021, "b": 12.165, "c": 8.244, "beta": 106.45}, "sites": [["Rb", "2a", 0, 0, 0], ["Rb", "4g", 0, 0.3309, 0], ["Mg", "4h", 0, 0.1663, 0.5], ["Np", "2d", 0, 0.5, 0.5], ["Se", "4i", 0.2329, 0, 0.6918], ["Se", "8j", 0.2293, 0.3344, 0.6905]], "relaxed_in": "r²SCAN+rVV10", "starting_structure": "a calculated one from the Alexandria database"}, "ground_state": {"method": "r²SCAN+rVV10", "program": "dft", "energy_above_hull_meV_per_atom": 58}, "notes_on_the_results": {"notes": ["By their coarse meshes of k-points, the list's energies can be several meV off.", "Spins are opposed in 2/3 of the Np–Np pairs at 7.02 Å and in all at 8.24 Å. With its spins parallel, the net moment is 2.00 μB per formula unit, which counts the spin outside the spheres too.", "This is the lowest state found from seven collinear starts. The list's distances and energies, per Np, are from rougher runs with fewer k-points, on the structure relaxed from parallel spins. With the full k-points, and relaxed only where that promised a gain, this state lies 12.5 meV per Np below parallel spins. Relaxing this order promised next to no gain, so its structure is the one to which the parallel start relaxed. The list leaves out the state without moments, which lies at +1107."]}}